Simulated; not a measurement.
{"film": "amorphous In–Ga–Zn oxide (In:Ga:Zn = 5:1:6)", "defect": "one added H", "method": "Plane-wave PAW DFT in VASP 6.6.1, with the potentials In_d, Ga_d_GW, Zn, O and H, at 450 eV, in a periodic amorphous cell of about 72 metal atoms, made self-consistent at the one k-point (¼, ¼, ¼). Each run begins with a rough one in PBEsol, which in a charged cell gives a BRMIX warning, as it starts from neutral atoms. Every run is a single point at a structure that r²SCAN relaxed in our DFT code, in a cell that a learned potential had quenched. A defect's structure is a minimum from a search about one site. It needn't be the lowest there, nor its charge the stable one. The cell has one defect for about 100 O, and a uniform background cancels any charge. Its O are matched to the perfect film's by the least movement, which also names any vacant site, and a distance from the defect is from the nearest of that site and its H. r²SCAN and LAK are meta-GGAs, and HSE06 is a screened hybrid. A quadrupole coupling, as NMR sees it, is C_Q = eQV_zz/h, where V_zz is the largest principal value in size of the electric field gradient at the nucleus, with the atoms at rest and no spin. η is that tensor's asymmetry, from 0 to 1, and near 1 the sign of C_Q means little. Q is 2.85783 for ²H, −25.58 for ¹⁷O, 772 for ¹¹⁵In, 107 for ⁷¹Ga and 122 for ⁶⁷Zn, in mb (Pyykkö, Mol. Phys. 116, 1328, 2018), the last good to 8%. The cores are frozen, so their polarisation is left out. The atoms described are any H, any hydroxyl's O, the nearest metal to any H on metal and, where electrons are trapped, the nearby metal or pair of metals whose spheres gain most s electrons in r²SCAN. Beside an H, those must also match the metals that hold the electrons in our DFT code. If that leaves no O or no metal, the most changed one is added, which is that within 4 Å whose 1s level the defect moves most, up or down. In, Ga and Zn count as bonded to O within 2.65, 2.35 and 2.5 Å, and to H within 2.45, 2.2 and 2.25, and H to O within 1.3.", "film's_making": "The film is modelled by 7 cubic, periodic and stoichiometric cells of 162 atoms, with no surface and no hydrogen of their own. A learned potential cooled each from a melt, at 10 K/ps from 1,900 to 700 K, at no pressure. 1 more of this film's cells was dropped for beginning to crystallise. r²SCAN relaxed the cells to zero pressure, though a cube keeps a shear stress of about 1 GPa, and aged them: it put a vacancy (neutral, and +2) or a proton at each O, or a hydride beside each metal atom, relaxed, undid that and relaxed again, and kept any form that was over 0.04 eV lower with no O–O or metal–metal bond. A wider search can still find lower ones. A sputtered or ALD film isn't made so, and its structure may differ.", "known_errors": "Against PySCF's r²SCAN with all electrons in 11 small molecules, the gradients at In, Ga and Zn were on average 10 to 12% too small with the usual potentials, and 2 to 4% with semicore ones, which free the next s and p shells. With either they were about 4% too small at O, and 3% too large at H. In four cells of amorphous InGaZnO₄, semicore potentials raised In's by 10%, Ga's by 9% and Zn's by 4%. No value here is corrected for that. In five defects' cells with the usual potentials, a cutoff of 600 eV or four k-points moved an element's in r²SCAN by under 1% on average. No larger cell was tried, and no second code has repeated a film.", "lab_check": "Against seven measured couplings of Zn, Ga and O in crystalline oxides and hydroxides, r²SCAN's median miss was 20%, which misses our bar of 15%, LAK's 20% and HSE06's 18%. r²SCAN's were 20 to 26% too small at three Ga, 43% at the one Zn, and up to 17% too large at three O. With semicore potentials, which we tried afterwards, its median miss was 18%. We found none at In or H, or in a film.", "series": "Quadrupole couplings: added H atoms in amorphous In–Ga–Zn oxide (In:Ga:Zn = 5:1:6)", "cell": {"name": "cell 5, site 148, from a later search", "atoms_with_no_defect": "In30 Ga6 Zn36 O90", "side_Å": 12.78, "film's_density_g/cm³": 6.14}, "charge": "+1", "hydrogen_is": "a hydroxyl", "atoms_within_4_Å_of_the_defect_or_described_below,_by_their_numbers_in_this_cell,_xyz_in_Å": "H 162: 0.00 0.00 0.00; O 111: -0.99 0.12 -0.15; O 132: 1.52 -0.28 0.41; Zn 70: -1.83 -1.07 1.20; Zn 63: -1.32 -0.85 -1.87; O 135: 0.48 -0.35 -2.52; In 19: -1.14 2.32 -0.19; Ga 34: 1.37 -1.13 2.06; O 148: 0.61 2.59 1.01; In 22: 2.20 -1.55 -1.15; O 143: -0.35 -1.89 2.22; In 26: 2.45 1.61 0.53; O 107: -0.17 2.69 -1.95; O 102: 1.28 -3.20 0.07; O 122: 1.39 0.16 3.34; O 152: 2.57 2.13 -1.50; O 98: -2.77 -0.01 2.46; O 79: -1.51 -2.80 -2.10; O 159: -3.21 -2.09 0.28; Zn 38: 0.92 2.07 3.12; O 101: -3.17 2.00 -1.10; In 1: 0.27 1.50 -3.61", "nuclei": [{"nucleus": "²H of atom 162", "is": "a hydroxyl's H", "neighbours_(and_how_many_O_each_metal_has)": "nearest O at 1.007 and 1.60 Å; its O has Zn at 1.98 Å (4 O), Zn at 2.00 Å (4 O), In at 2.20 Å (5 O)", "C_Q_MHz": {"r²SCAN": 0.175, "LAK": 0.172, "HSE06": 0.175}, "η": {"r²SCAN": 0.05, "LAK": 0.05, "HSE06": 0.05}}, {"nucleus": "¹⁷O of atom 111", "is": "a hydroxyl's O", "neighbours_(and_how_many_O_each_metal_has)": "Zn at 1.98 Å (4 O), Zn at 2.00 Å (4 O), In at 2.20 Å (5 O); H at 1.007 Å", "from_the_defect_Å": 1.01, "in_the_perfect_film": "Zn at 1.86 Å (4 O), Zn at 1.88 Å (4 O), In at 2.03 Å (4 O)", "moved_from_there_Å": 0.61, "in_the_perfect_film_in_r²SCAN": {"C_Q_MHz": 4.17, "η": 0.57}, "C_Q_MHz": {"r²SCAN": -3.37, "LAK": -3.68, "HSE06": -3.39}, "η": {"r²SCAN": 0.69, "LAK": 0.6, "HSE06": 0.73}}, {"nucleus": "⁶⁷Zn of atom 70", "is": "the most changed metal within 4 Å", "neighbours": "O at 1.90, 1.96, 1.98 and 1.98 Å; nearest metal In at 3.06 Å", "from_the_defect_Å": 2.43, "in_the_perfect_film": "O at 1.86, 1.92, 1.94 and 1.98 Å; nearest metal Zn at 3.06 Å", "moved_from_there_Å": 0.18, "in_the_perfect_film_in_r²SCAN": {"C_Q_MHz": -13.6, "η": 0.5}, "C_Q_MHz": {"r²SCAN": 10.3, "LAK": 10.5, "HSE06": 10.7}, "η": {"r²SCAN": 0.46, "LAK": 0.45, "HSE06": 0.45}}], "other_atoms_within_4_Å": {"columns": "the atom (and its neighbours), its distance from the defect in Å, C_Q in MHz in the perfect film in r²SCAN, the same here in r²SCAN, LAK and HSE06, and η here in r²SCAN", "rows": ["O 132 (In2Ga) 1.60 4.54 2.93 2.74 3.13 0.61", "Zn 63 (4 O) 2.44 -21.6 19.2 19.6 19.6 0.75", "O 135 (In3Zn) 2.59 2.18 2.09 1.98 2.17 0.28", "In 19 (5 O, was 4 O) 2.59 -180 288 286 304 0.70", "Ga 34 (4 O) 2.71 6.0 8.9 8.9 9.2 0.62", "O 148 (In2Zn2) 2.85 -2.96 2.26 2.11 2.41 0.54", "In 22 (6 O) 2.92 -141 129 127 134 0.97", "O 143 (InGaZn2) 2.94 1.69 1.70 1.65 1.70 0.95", "In 26 (5 O) 2.98 160 199 197 211 0.32", "O 107 (In2Ga, was In3) 3.32 4.61 4.75 4.37 5.00 0.53", "O 102 (In2Zn2) 3.45 2.94 2.90 2.71 3.05 0.49", "O 122 (InGaZn, was InGaZn2) 3.62 -3.07 3.42 3.17 3.60 0.97", "O 152 (InGa2) 3.66 4.35 5.50 5.11 5.75 0.26", "O 98 (In2Zn) 3.71 3.07 3.64 3.31 3.89 0.72", "O 79 (InZn3) 3.81 1.09 1.84 1.76 1.93 0.55", "O 159 (InZn3, was InZn2) 3.84 4.82 1.76 1.66 1.85 0.68", "Zn 38 (5 O) 3.85 -23.0 -21.6 -22.0 -22.2 0.80", "O 101 (In3, was In2Zn) 3.91 4.93 2.50 2.28 2.70 0.93", "In 1 (5 O) 3.92 148 -161 -159 -170 0.70"]}, "run_times": ["r²SCAN ground state, with core levels and field gradients, in VASP, 2 runs (162 to 163 atoms): 504 to 535 s each on 16 vCPUs (Intel Xeon).", "LAK ground state, with core levels and field gradients, in VASP (163 atoms): 1,189 s on 16 vCPUs (AMD EPYC).", "HSE06 ground state, with core levels and field gradients, in VASP (163 atoms): 2,558 s on 16 vCPUs (AMD EPYC)."]}